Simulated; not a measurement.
{"formula": "Tl2WI2Cl4", "space_group": "C2/m", "property": "Bader charges", "method": {"name": "r²SCAN+U+rVV10 (U = 3 eV on W), with Bader's analysis of the density", "program": "our DFT code", "known_error": "In our tests on over 100 crystals, our DFT code's and VASP's mean charges of an element differed by 0.01 e in the median, and by about 0.3 e at most, in perchlorates, where our DFT code's match a calculation with all the electrons."}, "notes": ["A Bader charge is not an oxidation state: in a salt it's usually smaller, and in an alloy it also counts how the atoms share the space.", "Our own script averages the atoms' charges, and gives any maximum of the density on a bond between two like atoms of a non-metal or metalloid to those atoms.", "The values leave out spin–orbit coupling.", "The remaining notes are on the crystal's structure and ground state.", "The magnetic orders were compared without spin–orbit coupling, which is strong on W, and can change which is lowest.", "r²SCAN+U+rVV10 can choose the wrong magnetic order, or give one to a crystal that really has none."], "caution": "The crystal's structure or ground state is in some doubt; see the notes after the results.", "structure": {"cell": {"a": 13.191, "b": 7.012, "c": 7.106, "beta": 123.25}, "sites": [["Tl", "4i", 0.2478, 0, 0.7961], ["W", "2a", 0, 0, 0], ["I", "4i", 0.2515, 0, 0.3045], ["Cl", "8j", 0.0209, 0.2392, 0.7862]], "relaxed_in": "r²SCAN+U+rVV10 (U = 3 eV on W)", "starting_structure": "a calculated one from the Alexandria database"}, "values": {"mean_charges_e": {"Tl": 0.72, "W": 1.92, "I": -0.43, "Cl": -0.62}, "mean_basin_volumes_Å3": {"Tl": 31.3, "W": 13.9, "I": 40.5, "Cl": 29.3}}, "ground_state": {"method": "r²SCAN+U+rVV10", "program": "our DFT code", "energy_above_hull_meV_per_atom": 10, "magnetic_order": "antiferromagnetic"}, "notes_on_the_results": {"notes": ["The remaining notes are on the crystal's structure and ground state.", "The gap in r²SCAN+U+rVV10 may be too narrow, but a U on Mo or W can also open a gap in a crystal that is really a metal."]}, "run_times": {"this_property": ["Our DFT code, r²SCAN+U+rVV10 single point with Bader charges (18 atoms, 72 k-points, spin-polarised): 70 s on 16 vCPUs (Intel Xeon)."]}}